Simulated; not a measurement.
{"formula": "CrRh3Ir6", "space_group": "P2_1/m", "property": "Mössbauer parameters", "of": {"nucleus": "193Ir"}, "method": {"name": "r²SCAN", "program": "dft", "known_error": "These runs use the DFT code's usual PAW data, as the ground state did."}, "notes": ["The hyperfine field rests on the calculated magnetic order, leaves out its orbital and dipolar parts, which can be as large, and isn't given as a value. It has hardly been tested at this nucleus, and may be several times off.", "Spin–orbit coupling is left out, which can move the gradients at and beside Ir. In our tests it moved some heavy elements' by next to nothing, and Bi's in Bi₂Se₃ by over half.", "The gradients are those of the magnetic state, whose order, uneven filling of the orbitals or slight distortion can give a site a gradient or an asymmetry that the structure's symmetry forbids.", "The remaining notes are on the crystal's structure and ground state.", "r²SCAN puts the magnetic metals Cr, Fe and Co too low in energy beside many of their compounds, so one that has been made can seem unstable, most of all where that element is among its competing phases.", "r²SCAN can give a metal moments that are too large, or that the real one lacks, and can choose the wrong order."], "caution": "Some of these results are doubtful; see the notes after them.", "structure": {"cell": {"a": 8.525, "b": 3.817, "c": 8.537, "beta": 90.07}, "sites": [["Cr", "2e", 0.0526, 0.25, 0.3973], ["Rh", "2e", 0.25, 0.25, 0.0011], ["Rh", "2e", 0.4492, 0.25, 0.5998], ["Rh", "2e", 0.6515, 0.25, 0.2002], ["Ir", "2e", 0.1441, 0.25, 0.6945], ["Ir", "2e", 0.3481, 0.25, 0.3019], ["Ir", "2e", 0.5484, 0.25, 0.8987], ["Ir", "2e", 0.7591, 0.25, 0.5003], ["Ir", "2e", 0.8507, 0.25, 0.7964], ["Ir", "2e", 0.9514, 0.25, 0.1024]], "relaxed_in": "r²SCAN", "starting_structure": "a calculated one from the Alexandria database"}, "values": {"sites": {"Ir1": {"isomer_shift_mm_per_s": 0.68, "quadrupole_splitting_mm_per_s": 0.72, "Vzz_1e21_V_per_m2": 4.69, "asymmetry": 0.06, "Vzz_axis": "at 39° to its shortest bond (to Ir)", "contact_hyperfine_field_T": null}, "Ir2": {"isomer_shift_mm_per_s": 0.5, "quadrupole_splitting_mm_per_s": 0.38, "Vzz_1e21_V_per_m2": 2.43, "asymmetry": 0.28, "Vzz_axis": "towards a neighbouring Rh", "contact_hyperfine_field_T": null}, "Ir3": {"isomer_shift_mm_per_s": 0.43, "quadrupole_splitting_mm_per_s": -0.17, "Vzz_1e21_V_per_m2": -1.11, "asymmetry": 0.21, "Vzz_axis": "at 26° to its shortest bond (to Rh)", "contact_hyperfine_field_T": null}, "Ir4": {"isomer_shift_mm_per_s": 0.7, "quadrupole_splitting_mm_per_s": 0.61, "Vzz_1e21_V_per_m2": 3.95, "asymmetry": 0.02, "Vzz_axis": "at 41° to its shortest bond (to Ir)", "contact_hyperfine_field_T": null}, "Ir5": {"isomer_shift_mm_per_s": 0.54, "quadrupole_splitting_mm_per_s": -0.5, "Vzz_1e21_V_per_m2": -3.18, "asymmetry": 0.36, "Vzz_axis": "at 33° to its shortest bond (to Ir)", "contact_hyperfine_field_T": null}, "Ir6": {"isomer_shift_mm_per_s": 0.43, "quadrupole_splitting_mm_per_s": 0.47, "Vzz_1e21_V_per_m2": 2.92, "asymmetry": 0.57, "Vzz_axis": "towards a neighbouring Rh", "contact_hyperfine_field_T": null}}, "mean_isomer_shift_mm_per_s": 0.54}, "ground_state": {"method": "r²SCAN", "program": "dft", "energy_above_hull_meV_per_atom": 32, "magnetic_order": "antiferromagnetic"}, "notes_on_the_results": {"notes": ["The parameters are for atoms at rest. Velocities are for the γ ray of 73 keV. The splitting has the sign of eQVzz, for the ground level's tabulated quadrupole moment Q of +751 mb (Stone, IAEA, INDC(NDS)-0833, 2021). A site's number counts its element's sites in the structure's order.", "At Ir1 the calculation gives a contact hyperfine field of size 6.6 T.", "At Ir2, a coarser mesh of k-points changes the quadrupole splitting by 0.03 mm/s.", "At Ir2 the calculation gives a contact hyperfine field of size 10.2 T.", "At Ir3, a coarser mesh of k-points changes the quadrupole splitting by 0.04 mm/s.", "At Ir3 the calculation gives a contact hyperfine field of size 1.4 T.", "At Ir4 the calculation gives a contact hyperfine field of size 3.8 T.", "At Ir5 the calculation gives a contact hyperfine field of size 17.5 T.", "At Ir6, a coarser mesh of k-points changes the quadrupole splitting by 0.03 mm/s.", "At Ir6 the calculation gives a contact hyperfine field of size 7.6 T.", "By Löwdin's projections in the DFT code, Ir1's d orbitals hold 7.87 electrons, and dxy + dx²−y² − (dxz + dyz)/2 − dz² is −0.03, with z along the axis of Vzz; Ir4's d orbitals hold 7.87 electrons, and dxy + dx²−y² − (dxz + dyz)/2 − dz² is −0.03, with z along the axis of Vzz; Ir5's d orbitals hold 7.83 electrons, and dxy + dx²−y² − (dxz + dyz)/2 − dz² is +0.04, with z along the axis of Vzz. These counts move charge from anions to cations, so they compare only between sites with like neighbours, and to about 0.03 electron. A positive imbalance makes Vzz more positive, but uneven p orbitals, which aren't counted, often outweigh it.", "The isomer shift is against Ir metal, from the density at the nucleus by a straight line that is fitted to the measured shifts of 7 sites. So few sites make the known error itself unsure, and five of them are complex ions, which we calculated in salts of our own choice."]}, "run_times": {"this_property": ["r²SCAN single point with electric field gradients (40 atoms, 168 k-points, spin-polarised): 2.6 min on 16 vCPUs (Intel Xeon).", "r²SCAN single point with electric field gradients on a coarser k-mesh as a check (40 atoms, 108 k-points, spin-polarised): 2.2 min on 16 vCPUs (Intel Xeon).", "r²SCAN single point (40 atoms, 144 k-points, spin-polarised): 12 min on 16 vCPUs (Intel Xeon).", "Together these used 4.5 vCPU-hours."]}}